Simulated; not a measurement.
{"formula": "SrCa4Te5", "space_group": "I4/mmm", "property": "quasiparticle band gap", "method": {"name": "G₀W₀ from r²SCAN, without phonons or spin–orbit coupling, but for the values that name the coupling", "program": "dft", "known_error": "In our tests on 16 semiconductors with heavy atoms, none an oxide, G₀W₀ from r²SCAN missed the measured band gap by 0.2 eV on average without spin–orbit coupling, and by 0.13 with it."}, "notes": ["For the gap with spin–orbit coupling, each band edge is moved as the coupling moves it in r²SCAN.", "Excitons absorb light below this gap: by some tens of meV in a covalent semiconductor, by up to several tenths of an eV in an oxide, and by 1 to 4 eV where molecular ions or separate groups, such as NO₂⁻ or VO₄³⁻, hold them.", "The DFT code gives the quasiparticle levels, and our own scripts extrapolate them in plane waves and k-points and interpolate them onto a denser mesh of k-points.", "Coordinates of k are in the reciprocal axes of the conventional cell."], "values": {"band_gap_eV": 3.16, "gap_type": "indirect, but nearly direct", "valence_top_at": "Γ", "conduction_bottom_at": "zone-boundary point k = (0, 0, 1)", "least_direct_gap_eV": 3.21, "least_direct_gap_at": "Γ", "numerical_error_eV": 0.06, "quasiparticle_weight_at_valence_top": 0.79, "quasiparticle_weight_at_conduction_bottom": 0.8, "gap_between_the_same_states_in_r²SCAN_eV": 1.95, "gap_between_the_same_states_with_bare_exchange_eV": 7.8, "band_gap_with_spin_orbit_eV": 2.89, "least_direct_gap_with_spin_orbit_eV": 2.93}, "structure": {"cell": {"a": 4.542, "c": 32.041}, "sites": [["Sr", "2a", 0, 0, 0], ["Ca", "4e", 0, 0, 0.2011], ["Ca", "4e", 0, 0, 0.3987], ["Te", "2b", 0, 0, 0.5], ["Te", "4e", 0, 0, 0.1026], ["Te", "4e", 0, 0, 0.2997]], "relaxed_in": "r²SCAN+rVV10", "starting_structure": "a calculated one from the Alexandria database"}, "ground_state": {"method": "r²SCAN+rVV10", "program": "dft", "energy_above_hull_meV_per_atom": 11, "band_gap_eV": 1.91, "band_gap_with_spin_orbit_eV": 1.64, "magnetic_order": "none"}, "notes_on_the_results": {"notes": ["G₀W₀ starts from r²SCAN without rVV10, whose gap on this structure is 1.95 eV.", "At their nearest, the two edges' k-points lie 0.20 Å⁻¹ apart.", "Other k-points, in another valley or along a flat band, lie so near an edge in energy that whether the gap is direct is too close to tell. Taken at face value, the conduction band is 0.02 eV higher at the zone-boundary point k = (0.5, 0.5, 0) than at the zone-boundary point k = (0, 0, 1).", "On 144 k-points, with the screening and the empty bands cut off at 100 eV, G₀W₀'s gap is an unconverged 3.02 eV. Extrapolating the mesh, from 25 and 144 points, changes that by 0.00 eV. Extrapolating the basis, by runs with harder PAW files and cutoffs of up to 260 eV on a coarser mesh, and by a remainder that is fitted to higher cutoffs in small cells, changes it by +0.14 eV. The numerical error is about ±0.06 eV, mostly from the basis."]}, "run_times": {"this_property": ["G₀W₀@r²SCAN quasiparticle energies with their ground state, 2 runs (10 atoms, 815 bands, 100 eV screening cutoff): 38 s (9 k-points) and 98 s (16 k-points) on 4 vCPUs (Intel Xeon).", "G₀W₀@r²SCAN quasiparticle energies with their ground state, 3 runs (10 atoms): from 27 s (25 k-points, 815 bands, 100 eV screening cutoff) to 2.4 min (16 k-points, 1,655 bands, 165 eV screening cutoff) on 16 vCPUs (Intel Xeon), summing to 3.8 min.", "G₀W₀@r²SCAN quasiparticle energies with their ground state, 2 runs (10 atoms): 92 s (144 k-points, 815 bands, 100 eV screening cutoff) and 3.7 min (16 k-points, 3,211 bands, 260 eV screening cutoff) on 60 vCPUs (Intel Xeon).", "r²SCAN+rVV10 single point with band energies, 3 runs (10 atoms, 25 k-points): from 9 s (bands at 1 k-point) to 13 s (bands at 17 k-points) on 4 vCPUs (Intel Xeon), summing to 35 s.", "r²SCAN single point, 2 runs (10 atoms): 8 s (25 k-points) and 13 s (128 k-points) on 4 vCPUs (AMD EPYC).", "r²SCAN single point with band energies, 3 runs (10 atoms, 25 k-points): from 10 s (bands at 6 k-points) to 19 s (bands at 49 k-points) on 4 vCPUs (AMD EPYC), summing to 42 s.", "r²SCAN+SOC single point with band energies (10 atoms, 25 k-points, with a search for the band edges over many further k-points): 21 s on 16 vCPUs (Intel Xeon).", "r²SCAN single point with band energies (10 atoms, 25 k-points, bands at 1 k-point): 7 s on 4 vCPUs (Intel Xeon).", "Together these used 6.6 vCPU-hours."]}}